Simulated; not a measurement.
{"formula": "Hf2Ni9Ge", "space_group": "P4/mmm", "property": "orbital make-up of the electronic states", "method": {"name": "r²SCAN, with Löwdin's projections of the states", "program": "our DFT code", "known_error": "In our tests on 61 crystals, our DFT code and VASP agreed within 0.05 eV on a centre and 1 point on a share nine times in ten, but another choice of orbitals often changes a share by 10 to 60% of itself, and typically moves a centre by 0.1 eV, or by 0.3 for an early metal's d and 0.7 for a metal's p."}, "notes": ["Our DFT code projects the states on free atoms' orbitals, made orthogonal by Löwdin's method, and our own script averages over energy, so counts and shares are approximate.", "A shell's centre is the mean energy of the middle 80% of its filled states, over all its element's atoms, and its marks are the means around their 10% and 90% points. Its count includes its share of the bonds, so a formally empty shell has one too.", "Energies are from the Fermi level, and states are counted down to −12 eV, or −17 for Hf 5d, Ge 4s and Ge 4p. A shell may have gaps between its marks, so its centre is a mean and needn't be a level. Weight in a distant band can pull a mark far out, and the centre too.", "Densities of states are of both spins, and are converged to about 5%, except beside narrow peaks and in dips. Those at the Fermi level are averaged over about 0.1 eV, so beside a steep edge they take in its tail.", "The rest of the states lies in shells that aren't named, such as most elements' outer s, or in no orbital, as between the atoms. Most metals' empty p shells aren't projected on, so their neighbours' counts and shares take in part of that weight.", "These states are calculated without spin–orbit coupling, which would split Hf 5d."], "values": {"filled_shells": {"Hf 5d": {"electrons_per_atom": 3.3, "centre_eV": -3.42, "lower_mark_eV": -5.2, "upper_mark_eV": -1.4}, "Ni 3d": {"electrons_per_atom": 8.9, "centre_eV": -2.17, "lower_mark_eV": -3.9, "upper_mark_eV": -0.9}, "Ge 4s": {"electrons_per_atom": 1.5, "centre_eV": -10.01, "lower_mark_eV": -11.7, "upper_mark_eV": -3.7}, "Ge 4p": {"electrons_per_atom": 3.1, "centre_eV": -5.05, "lower_mark_eV": -7.1, "upper_mark_eV": -2.1}}, "states_at_the_fermi_level_per_eV_per_atom": 0.15, "mean_states_per_eV_per_atom_in_ranges_from_the_fermi_level": {"−1.5 to 0 eV": 1.41, "−0.3 to 0 eV": 0.26, "0 to 0.3 eV": 0.2, "0 to 1.5 eV": 0.56}, "shares_at_the_fermi_level_percent": {"Ni 3d": 61, "Ge 4p": 14, "Hf 5d": 8, "Ge 4s": 1, "the rest": 17}, "states_at_the_fermi_level_per_eV_per_atom_of_its_element": {"Hf 5d": 0.07, "Ni 3d": 0.12, "Ge 4s": 0.009, "Ge 4p": 0.25}}, "structure": {"cell": {"a": 3.659, "c": 10.811}, "sites": [["Hf", "2g", 0, 0, 0.3282], ["Ni", "1c", 0.5, 0.5, 0], ["Ni", "2e", 0, 0.5, 0.5], ["Ni", "2h", 0.5, 0.5, 0.3266], ["Ni", "4i", 0, 0.5, 0.1551], ["Ge", "1a", 0, 0, 0]], "relaxed_in": "r²SCAN", "starting_structure": "a calculated one from the Alexandria database"}, "ground_state": {"method": "r²SCAN", "program": "our DFT code", "energy_above_hull_meV_per_atom": 19, "magnetic_order": "none"}, "notes_on_the_results": {"notes": ["Within 1.5 eV of the Fermi level the density of states, per eV and atom and averaged over about 0.1 eV, is highest (2.76) at the lower end of that range. Within 1.5 eV of the Fermi level it is lowest (0.15) at the Fermi level."]}, "run_times": {"this_property": ["Our DFT code, r²SCAN single point with density of states (12 atoms, 400 k-points, 1,944-point k-mesh for the density of states): 33 s on 16 vCPUs (AMD EPYC)."]}}